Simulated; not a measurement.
{"formula": "Cu2Ti3Nb(PO4)6", "space_group": "R3", "property": "electric field gradients and quadrupole couplings", "method": {"name": "r²SCAN+U (U = 1.4 eV on Ti)", "program": "dft", "known_error": "In our tests on 74 crystals, none a known magnet or with a U, 83 quadrupole couplings lay typically 10% from the measured ones, but small ones can be far off, and in four salts with nearly degenerate d orbitals Fe's Mössbauer splittings were mostly 1.6 to 3 times too large."}, "notes": ["The gradients are for atoms at rest. Vzz is the tensor's principal value of largest size. A coupling is the size of eQVzz/h, for the isotope's tabulated quadrupole moment Q (Stone, IAEA, INDC(NDS)-0833, 2021). A site's number counts its element's sites in the structure's order.", "The gradients are those of the magnetic state, whose order, uneven filling of the orbitals or slight distortion can give a site a gradient or an asymmetry that the structure's symmetry forbids. Where it makes a site's atoms differ, the largest is given. An NQR line leaves out the hyperfine field of that order, which would split it.", "The remaining notes are on the crystal's structure and ground state.", "r²SCAN binds monovalent Cu in oxides too weakly against divalent Cu and the metal, by about 0.1 eV for each Cu atom in our test against measurement. So it makes Cu₂O unstable against CuO and Cu, though the real one is stable.", "r²SCAN+U can choose the wrong magnetic order, or give one to a crystal that really has none.", "A U can give moments to a compound with one d electron that really has none, as it does the metal SrVO₃, and VO₂, whose ions really pair."], "caution": "Some of these results are doubtful; see the notes after them.", "structure": {"cell": {"a": 8.651, "c": 21.001}, "sites": [["Cu", "3a", 0, 0, 0.0004], ["Cu", "3a", 0, 0, 0.4974], ["Ti", "3a", 0, 0, 0.14], ["Ti", "3a", 0, 0, 0.3578], ["Ti", "3a", 0, 0, 0.6382], ["Nb", "3a", 0, 0, 0.8565], ["P", "9b", 0.0021, 0.715, 0.248], ["P", "9b", 0.0387, 0.3725, 0.4123], ["O", "9b", 0.0083, 0.2017, 0.6863], ["O", "9b", -0.0096, 0.8107, 0.1887], ["O", "9b", 0.0249, 0.1887, 0.4174], ["O", "9b", 0.0223, 0.832, 0.9167], ["O", "9b", 0.1456, 0.4779, 0.4722], ["O", "9b", 0.1497, 0.6736, 0.9748], ["O", "9b", 0.1639, 0.4835, 0.7468], ["O", "9b", 0.1678, 0.6978, 0.2429]], "relaxed_in": "r²SCAN+U (U = 1.4 eV on Ti)", "starting_structure": "a calculated one from the Materials Project"}, "values": {"sites": {"Cu1": {"Vzz_1e21_V_per_m2": 3.19, "asymmetry": 0.0, "Vzz_axis": "along c", "isotope": "63Cu", "quadrupole_coupling_size_MHz": 17.0, "highest_NQR_line_MHz": 8.49}, "Cu2": {"Vzz_1e21_V_per_m2": 2.7, "asymmetry": 0.0, "Vzz_axis": "along c", "isotope": "63Cu", "quadrupole_coupling_size_MHz": 14.3, "highest_NQR_line_MHz": 7.17}, "Ti1": {"Vzz_1e21_V_per_m2": 0.11, "asymmetry": 0.0, "isotope": "49Ti", "quadrupole_coupling_size_MHz": 0.659, "highest_NQR_line_MHz": 0.141}, "Ti2": {"Vzz_1e21_V_per_m2": -0.059, "asymmetry": 0.0, "isotope": "49Ti", "quadrupole_coupling_size_MHz": 0.353, "highest_NQR_line_MHz": 0.076}, "Ti3": {"Vzz_1e21_V_per_m2": -8.49, "asymmetry": 0.0, "isotope": "49Ti", "quadrupole_coupling_size_MHz": 50.7, "highest_NQR_line_MHz": 10.9}, "Nb": {"Vzz_1e21_V_per_m2": -1.65, "asymmetry": 0.0, "isotope": "93Nb", "quadrupole_coupling_size_MHz": 12.7, "highest_NQR_line_MHz": 2.12}, "P1": {"Vzz_1e21_V_per_m2": -2.22, "asymmetry": 0.51}, "P2": {"Vzz_1e21_V_per_m2": 2.45, "asymmetry": 0.91}, "O1": {"Vzz_1e21_V_per_m2": 9.29, "asymmetry": 0.03, "isotope": "17O", "quadrupole_coupling_size_MHz": 5.75, "highest_NQR_line_MHz": 1.73}, "O2": {"Vzz_1e21_V_per_m2": 9.68, "asymmetry": 0.04, "isotope": "17O", "quadrupole_coupling_size_MHz": 5.99, "highest_NQR_line_MHz": 1.8}, "O3": {"Vzz_1e21_V_per_m2": 9.44, "asymmetry": 0.48, "isotope": "17O", "quadrupole_coupling_size_MHz": 5.84, "highest_NQR_line_MHz": 1.68}, "O4": {"Vzz_1e21_V_per_m2": 9.29, "asymmetry": 0.39, "isotope": "17O", "quadrupole_coupling_size_MHz": 5.75, "highest_NQR_line_MHz": 1.68}, "O5": {"Vzz_1e21_V_per_m2": 9.45, "asymmetry": 0.06, "isotope": "17O", "quadrupole_coupling_size_MHz": 5.85, "highest_NQR_line_MHz": 1.75}, "O6": {"Vzz_1e21_V_per_m2": 9.89, "asymmetry": 0.08, "isotope": "17O", "quadrupole_coupling_size_MHz": 6.12, "highest_NQR_line_MHz": 1.83}, "O7": {"Vzz_1e21_V_per_m2": 9.51, "asymmetry": 0.47, "isotope": "17O", "quadrupole_coupling_size_MHz": 5.89, "highest_NQR_line_MHz": 1.7}, "O8": {"Vzz_1e21_V_per_m2": 9.3, "asymmetry": 0.36, "isotope": "17O", "quadrupole_coupling_size_MHz": 5.76, "highest_NQR_line_MHz": 1.69}}}, "ground_state": {"method": "r²SCAN+U", "program": "dft", "energy_above_hull_meV_per_atom": 57, "magnetic_order": "ferromagnetic", "kind_of_order_is_decided_in_this_method": false}, "notes_on_the_results": {"notes": ["By Löwdin's projections, Cu1's d orbitals hold 9.84 electrons, and dxy + dx²−y² − (dxz + dyz)/2 − dz² is +0.12, with z along the axis of Vzz; Cu2's d orbitals hold 9.83 electrons, and dxy + dx²−y² − (dxz + dyz)/2 − dz² is +0.11, with z along the axis of Vzz. These counts move charge from anions to cations, so they compare only between sites with like neighbours, and to about 0.03 electron. A positive imbalance makes Vzz more positive, but uneven p orbitals, which aren't counted, often outweigh it.", "Where the asymmetry is near 1, Vzz's sign and axis say little.", "The remaining notes are on the crystal's structure and ground state.", "The magnetic order is undecided, since the lowest states are too close to rank with confidence. The spins lie 8.6 Å or more apart and hardly couple, so they would be paramagnetic at all but the lowest temperatures.", "The electrons with a U may settle in several states, and this is the lowest that a search found in this cell."]}, "run_times": {"this_property": ["r²SCAN+U single point with electric field gradients (36 atoms, 98 k-points, spin-polarised): 68 s on 16 vCPUs (AMD EPYC).", "r²SCAN+U single point (36 atoms, 98 k-points, spin-polarised): 72 s on 16 vCPUs (AMD EPYC).", "Together these used 37 vCPU-minutes."]}}